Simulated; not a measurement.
{"formula": "Ti2FeNiIr2Ga2", "space_group": "P-4m2", "property": "altermagnetism and spin splitting", "method": {"name": "r²SCAN", "program": "dft", "known_error": "Its classing of a given order agreed with a second analysis for all 137 antiferromagnets in our tests, so it is as sure as the calculated order and structure."}, "notes": ["The values leave out spin–orbit coupling.", "The remaining notes are on the crystal's structure and ground state.", "r²SCAN puts the magnetic metals Cr, Fe and Co too low in energy beside many of their compounds, so one that has been made can seem unstable, most of all where that element is among its competing phases.", "r²SCAN can give a metal moments that are too large, or that the real one lacks, and can choose the wrong order."], "structure": {"cell": {"a": 4.278, "c": 5.915}, "sites": [["Ti", "2g", 0, 0.5, 0.2466], ["Fe", "1a", 0, 0, 0], ["Ni", "1c", 0.5, 0.5, 0.5], ["Ir", "1b", 0.5, 0.5, 0], ["Ir", "1d", 0, 0, 0.5], ["Ga", "2g", 0, 0.5, 0.7501]], "relaxed_in": "r²SCAN", "starting_structure": "a calculated one from the Open Quantum Materials Database"}, "values": {"is_altermagnet": false, "largest_spin_moment_within_a_sphere_μB": 1.93}, "ground_state": {"method": "r²SCAN", "program": "dft", "energy_above_hull_meV_per_atom": 31, "magnetic_order": "antiferromagnetic"}, "notes_on_the_results": {"notes": ["In the calculated order, spins are opposed in all of the Fe–Fe pairs at 4.28 Å and in all at 5.91 Å. The real crystal's pattern can be another.", "It isn't an altermagnet, since a translation takes one spin's atoms to the other's, which makes the two spins' bands the same at every k-point. None of the orders that were searched is one."]}}